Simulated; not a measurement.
{"formula": "Ir5PtAl6", "space_group": "Cmmm", "property": "Bader charges", "method": {"name": "r²SCAN, with Bader's analysis of the density", "program": "our DFT code", "known_error": "In our tests on over 100 crystals, our DFT code's and VASP's mean charges of an element differed by 0.01 e in the median, and by about 0.3 e at most, in perchlorates, where our DFT code's match a calculation with all the electrons."}, "notes": ["Sites are numbered by element in the order of the structure's list, and are given only where an element's atoms differ by 0.05 e or more.", "A Bader charge is not an oxidation state: in a salt it's usually smaller, and in an alloy it also counts how the atoms share the space.", "Our own script averages the atoms' charges, and gives any maximum of the density on a bond between two like atoms of a non-metal or metalloid to those atoms.", "Electrons between the atoms, as in an electride, count as an atom's unless the density has a maximum there.", "The values leave out spin–orbit coupling."], "values": {"mean_charges_e": {"Ir": -2.31, "Pt": -2.02, "Al": 2.26}, "charges_of_unlike_sites_e": {"Ir1": -2.36, "Ir2": -2.37, "Ir3": -2.23}, "mean_basin_volumes_Å3": {"Ir": 23.0, "Pt": 22.3, "Al": 4.3}}, "structure": {"cell": {"a": 4.128, "b": 12.384, "c": 6.391}, "sites": [["Ir", "2a", 0, 0, 0], ["Ir", "4i", 0, 0.3339, 0], ["Ir", "4j", 0, 0.3341, 0.5], ["Pt", "2d", 0, 0, 0.5], ["Al", "4l", 0, 0.5, 0.2444], ["Al", "8n", 0, 0.1681, 0.2467]], "relaxed_in": "r²SCAN", "starting_structure": "a calculated one from the Alexandria database"}, "ground_state": {"method": "r²SCAN", "program": "our DFT code", "energy_above_hull_meV_per_atom": 40, "magnetic_order": "none"}, "run_times": {"this_property": ["Our DFT code, r²SCAN single point with Bader charges (12 atoms, 540 k-points): 46 s on 4 vCPUs (AMD EPYC)."]}}